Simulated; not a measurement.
{"material": "amorphous SiO₂/largely crystalline HfO₂ with an oxide layer of 50% Sc and 50% W", "family": "dipole layers between amorphous silica and largely crystalline hafnia", "design": {"dopant": "W", "codopant": "Sc", "share": 50}, "added_cations_1e14_per_cm2": {"Sc": 3.63, "W": 3.63}, "method": "Learned potentials made this structure. NEP89 quenched the two films, and PET-MAD relaxed them, and then, with every mass set to 25 u, melted the middle of the stack at 5000 K, held it at 3200 K for 4.5 ps, cooled it to 1400 K in 9 ps and then to 100 K, and relaxed it. r²SCAN at 500 eV (PAW, Γ point, dipole correction) then relaxed it for up to 12 steps, towards 0.12 eV/Å. Atoms tagged 0 stayed where the potentials put them, and those tagged 2 moved as one body. The undoped stacks' and crystalline oxides' values were calculated beforehand in the DFT code, with the same PAW files. A threshold shift is the vacuum step of a blank, which is the same stack with a layer of HfO₂, less this stack's.", "check_against_measurements": "This method missed its check: for six elements, differences between mean shifts were 0.32 V off, where 0.25 was allowed and predicting no change gives 0.44. That supports a large change's direction, and not its size. The other quantities are unchecked. Measured with Sc alone, in other stacks: −0.05 V for a whole film of its oxide, with fixed charge taken out (Adachi et al., ECS Transactions 11(4), 157, 2007). No measured shift was compared for W.", "limits": "There is no silicon channel, gate metal or fixed charge, and the layer was put at the interface by hand. The potentials have no explicit long-range electrostatics. PET-MAD's energies favour large dipoles more than r²SCAN's do, so it probably exaggerates differences between layers. The slab's free faces can set its gap. The melt's height is fixed by an assumed volume for each oxide, which the added thickness mostly repeats.", "note": "This is one small glass. Its step scatters from glass to glass by 0.6 to 1.2 V, depending on the layer, so only the mean of many is a prediction. A state's shares are as the DFT code divides it among the atoms, and another division would give other shares.", "zero_of_the_shifts": "The blank only adds HfO₂ to HfO₂, which should shift nothing, yet its vacuum step lies 0.26 ± 0.05 V from that of the stack with no layer, for an unknown cause. So the zero of these shifts is unsure by about that much, and those from the blank were mostly more negative than the measured ones. This layer's mean shift is negative from the blank and positive from the stack with no layer, so the calculation doesn't show which way it moves a threshold.", "threshold_shift_of_all_cells_V": {"mean": -0.121, "standard_error": 0.074, "cells": 128, "mean_from_the_stack_with_no_layer": 0.144}, "r2SCAN": {"vacuum_step_hafnia_less_silica_eV": -1.661, "slab_gap_eV": 3.128, "highest_filled_state_shares": {"Si": 0.0, "O": 0.95, "Hf": 0.04, "W": 0.0, "Sc": 0.0}, "lowest_empty_state_shares": {"Si": 0.01, "O": 0.39, "Hf": 0.04, "W": 0.56, "Sc": 0.01}, "threshold_shift_V": 0.414, "largest_force_left_eV_per_angstrom": 0.098, "dopants": {"Sc": {"effective_coordination_number": 4.87, "oxygen_bond_angstrom": 2.079, "share_of_its_oxygens_on_Si": 0.15, "share_of_its_oxygens_on_Hf": 0.4}, "W": {"effective_coordination_number": 4.91, "oxygen_bond_angstrom": 1.857, "share_of_its_oxygens_on_Si": 0.15, "share_of_its_oxygens_on_Hf": 0.4}}, "Si_O_Si_bridges": 45, "oxygens_on_one_Si": 6, "O_O_bonds": 0}, "structure_from_the_learned_potentials": {"cell_angstrom": [10.5, 10.5, 30.0], "elements": "Si O O O O O O Si O Si O O Si O Si Si O O O O O O O Si O Si Si Si O Si O O Si O Si O O O Si Si O O O O O O Si Si O O O O O O Si Si O O O O O Si Si O O O O Si O Si O Si Hf O O Hf O O Hf Hf Hf O O Hf O O Hf O O O O O O Hf Hf O O Hf O O O O O O O O Hf O O Hf O O Hf Hf O O Hf O O O O O O Hf O Hf O O O Hf O O O Hf Hf Hf Hf O O O O O Hf Hf W O O O W Sc O Sc O W O O O O O Sc O O W O O O Sc O O O", "tags": "11101010101011101001100101010110001111101001011000011100110100110100000121111222111222112121221211121112111222122122121122212111121221212121222211111111111111111111111111", "positions_angstrom": [[7.246, 3.951, 12.09], [1.165, 1.776, 11.779], [3.612, 1.584, 12.839], [4.388, 4.452, 6.275], [2.581, 7.805, 11.997], [7.135, 4.186, 6.208], [8.532, 4.5, 17.557], [8.097, 5.47, 6.584], [7.372, 2.372, 12.333], [2.338, 1.19, 6.019], [6.561, 1.364, 10.001], [5.652, 2.505, 7.652], [5.571, 7.356, 9.847], [6.982, 6.568, 10.035], [9.302, 4.544, 14.317], [0.326, 8.301, 8.644], [8.274, 8.034, 11.959], [5.387, 7.601, 8.253], [7.51, 8.94, 7.186], [9.194, 1.465, 10.727], [2.114, 5.23, 11.619], [2.685, 3.723, 7.987], [7.8, 0.941, 7.777], [0.053, 2.369, 10.748], [9.202, 10.196, 5.631], [7.651, 1.239, 11.221], [0.176, 9.542, 5.962], [0.519, 5.093, 11.993], [9.549, 5.746, 5.883], [2.72, 1.334, 11.525], [10.296, 6.457, 11.544], [5.148, 8.707, 5.991], [6.307, 1.23, 8.424], [0.181, 9.492, 7.576], [1.794, 8.933, 11.149], [5.687, 4.348, 12.385], [9.553, 8.169, 9.638], [4.311, 6.526, 10.506], [7.336, 5.186, 9.307], [5.132, 10.328, 6.247], [8.155, 4.732, 13.177], [1.743, 5.409, 6.047], [5.978, 4.854, 8.489], [0.246, 4.773, 13.578], [0.517, 6.892, 7.854], [3.18, 1.992, 10.052], [3.284, 6.373, 11.765], [0.481, 6.482, 6.28], [0.49, 7.967, 5.494], [2.345, 2.781, 5.562], [3.814, 0.568, 5.702], [5.892, 8.713, 10.669], [1.642, 8.521, 9.579], [10.277, 3.892, 11.217], [2.765, 4.144, 6.417], [6.256, 7.944, 6.922], [7.634, 4.175, 10.527], [6.051, 8.234, 13.226], [8.501, 5.274, 8.159], [2.685, 10.241, 11.258], [6.557, 0.323, 5.584], [7.849, 10.387, 6.515], [6.862, 8.833, 11.993], [0.286, 9.024, 11.763], [1.267, 0.123, 5.39], [0.737, 2.478, 9.3], [5.297, 0.058, 7.873], [2.272, 2.344, 8.733], [1.971, 1.234, 7.603], [5.749, 4.013, 7.098], [7.004, 6.656, 6.304], [9.686, 7.922, 11.249], [9.997, 2.277, 24.175], [4.868, 9.778, 15.008], [8.094, 4.088, 20.809], [6.309, 3.874, 18.156], [7.156, 7.43, 20.931], [3.599, 4.026, 24.602], [2.157, 7.525, 23.08], [4.748, 5.774, 24.168], [9.366, 2.514, 17.078], [5.55, 0.769, 16.989], [5.606, 5.52, 15.154], [9.996, 5.777, 24.183], [5.997, 5.775, 22.583], [6.039, 0.524, 24.549], [1.368, 0.629, 17.281], [4.691, 8.078, 20.275], [8.848, 7.528, 24.61], [3.077, 1.51, 16.295], [8.851, 0.533, 24.61], [8.596, 7.007, 18.181], [8.849, 4.025, 24.605], [4.746, 9.272, 24.174], [10.345, 9.37, 20.655], [0.747, 9.27, 22.598], [0.082, 7.662, 16.923], [1.045, 2.104, 20.428], [2.363, 1.727, 18.842], [0.79, 4.028, 24.548], [2.152, 7.225, 18.544], [2.064, 7.768, 21.009], [3.108, 9.523, 17.788], [3.275, 9.273, 22.786], [10.393, 5.471, 19.111], [6.542, 9.218, 18.28], [5.144, 6.199, 20.623], [8.526, 2.278, 22.786], [0.791, 0.527, 24.548], [7.412, 7.527, 23.076], [4.482, 3.539, 17.38], [3.599, 7.525, 24.6], [9.998, 9.276, 24.185], [8.561, 6.098, 20.046], [8.526, 9.279, 22.799], [3.271, 5.775, 22.785], [6.455, 9.378, 20.287], [0.754, 2.276, 22.592], [8.594, 9.399, 19.638], [7.194, 0.615, 20.975], [0.745, 5.78, 22.596], [3.278, 2.274, 22.791], [6.04, 4.032, 24.548], [8.322, 2.148, 20.223], [3.6, 0.523, 24.604], [3.009, 9.243, 19.854], [4.634, 0.035, 19.784], [5.563, 2.725, 19.53], [5.523, 2.81, 14.634], [7.414, 0.528, 23.082], [1.986, 0.25, 20.959], [8.524, 5.778, 22.795], [6.039, 7.521, 24.544], [1.525, 5.937, 20.252], [7.41, 4.028, 23.076], [4.37, 1.56, 18.424], [4.746, 2.275, 24.181], [3.15, 4.032, 14.678], [6.0, 2.281, 22.598], [3.492, 5.497, 19.98], [0.79, 7.527, 24.558], [6.0, 9.271, 22.591], [2.161, 4.025, 23.075], [2.163, 0.524, 23.077], [6.091, 9.509, 16.502], [0.824, 9.6, 18.889], [10.083, 2.638, 19.139], [9.943, 7.343, 20.763], [1.975, 8.159, 16.961], [2.546, 3.562, 16.508], [9.225, 5.792, 15.414], [4.271, 1.187, 14.684], [7.779, 9.528, 15.978], [9.842, 5.845, 17.181], [2.917, 7.318, 15.757], [0.838, 2.504, 16.708], [9.872, 0.889, 20.875], [4.019, 6.096, 13.191], [1.374, 9.616, 15.969], [8.983, 9.117, 17.71], [7.345, 10.381, 12.018], [0.934, 5.087, 16.844], [4.84, 4.381, 14.084], [1.665, 3.963, 20.931], [6.404, 5.533, 19.246], [5.583, 7.787, 16.369], [4.786, 7.597, 14.522], [9.769, 0.512, 17.196], [9.108, 3.202, 15.189], [7.667, 2.251, 18.27]]}, "structure_after_r2SCAN": {"cell_angstrom": [10.5, 10.5, 30.0], "elements": "Si O O O O O O Si O Si O O Si O Si Si O O O O O O O Si O Si Si Si O Si O O Si O Si O O O Si Si O O O O O O Si Si O O O O O O Si Si O O O O O Si Si O O O O Si O Si O Si Hf O O Hf O O Hf Hf Hf O O Hf O O Hf O O O O O O Hf Hf O O Hf O O O O O O O O Hf O O Hf O O Hf Hf O O Hf O O O O O O Hf O Hf O O O Hf O O O Hf Hf Hf Hf O O O O O Hf Hf W O O O W Sc O Sc O W O O O O O Sc O O W O O O Sc O O O", "tags": "11101010101011101001100101010110001111101001011000011100110100110100000121111222111222112121221211121112111222122122121122212111121221212121222211111111111111111111111111", "positions_angstrom": [[7.246, 4.102, 12.02], [1.182, 1.897, 11.785], [3.649, 1.776, 12.754], [4.388, 4.452, 6.275], [2.548, 7.944, 12.006], [7.135, 4.186, 6.208], [8.438, 5.171, 17.3], [8.097, 5.47, 6.584], [7.359, 2.531, 12.337], [2.338, 1.19, 6.019], [6.571, 1.445, 9.994], [5.652, 2.505, 7.652], [5.6, 7.431, 9.846], [6.978, 6.589, 10.04], [9.245, 4.987, 14.152], [0.326, 8.301, 8.644], [8.277, 8.135, 11.946], [5.387, 7.601, 8.253], [7.51, 8.94, 7.186], [9.197, 1.61, 10.754], [2.16, 5.368, 11.599], [2.685, 3.723, 7.987], [7.8, 0.941, 7.777], [0.072, 2.476, 10.75], [9.202, 10.196, 5.631], [7.653, 1.386, 11.225], [0.176, 9.542, 5.962], [0.56, 5.246, 11.923], [9.549, 5.746, 5.883], [2.725, 1.442, 11.499], [10.336, 6.592, 11.439], [5.148, 8.707, 5.991], [6.307, 1.23, 8.424], [0.181, 9.492, 7.576], [1.765, 9.049, 11.132], [5.703, 4.569, 12.296], [9.523, 8.25, 9.6], [4.3, 6.673, 10.483], [7.329, 5.219, 9.284], [5.132, 10.328, 6.247], [8.151, 5.048, 12.962], [1.743, 5.409, 6.047], [5.978, 4.854, 8.489], [0.245, 5.026, 13.513], [0.517, 6.892, 7.854], [3.204, 2.043, 10.027], [3.287, 6.543, 11.739], [0.481, 6.482, 6.28], [0.49, 7.967, 5.494], [2.345, 2.781, 5.562], [3.814, 0.568, 5.702], [5.951, 8.798, 10.638], [1.631, 8.558, 9.584], [10.342, 4.02, 11.17], [2.765, 4.144, 6.417], [6.256, 7.944, 6.922], [7.656, 4.184, 10.461], [6.078, 8.462, 13.234], [8.501, 5.274, 8.159], [2.665, 10.348, 11.252], [6.557, 0.323, 5.584], [7.849, 10.387, 6.515], [6.894, 8.978, 11.972], [0.252, 9.162, 11.72], [1.267, 0.123, 5.39], [0.742, 2.498, 9.294], [5.297, 0.058, 7.873], [2.272, 2.344, 8.733], [1.971, 1.234, 7.603], [5.749, 4.013, 7.098], [7.004, 6.656, 6.304], [9.674, 8.041, 11.209], [10.037, 3.102, 23.9], [4.75, 10.137, 14.808], [8.081, 4.882, 20.56], [6.265, 4.653, 17.85], [7.197, 8.224, 20.668], [3.639, 4.851, 24.327], [2.197, 8.35, 22.805], [4.788, 6.599, 23.893], [9.293, 3.086, 16.896], [5.449, 1.282, 16.671], [5.667, 5.864, 15.114], [10.035, 6.602, 23.909], [6.037, 6.6, 22.308], [6.079, 1.349, 24.274], [1.311, 1.216, 17.058], [4.726, 8.878, 20.065], [8.888, 8.353, 24.335], [3.042, 2.069, 16.165], [8.891, 1.358, 24.335], [8.516, 7.685, 17.882], [8.888, 4.85, 24.33], [4.786, 10.097, 23.899], [10.365, 10.111, 20.394], [0.787, 10.095, 22.323], [0.017, 8.281, 16.615], [1.079, 2.892, 20.15], [2.358, 2.473, 18.553], [0.83, 4.853, 24.273], [1.95, 7.688, 18.201], [2.066, 8.594, 20.71], [3.149, 9.965, 17.585], [3.315, 10.098, 22.511], [10.3, 6.156, 18.832], [6.625, 9.902, 18.024], [5.114, 6.977, 20.362], [8.566, 3.103, 22.511], [0.831, 1.352, 24.273], [7.452, 8.352, 22.802], [4.438, 4.195, 17.027], [3.639, 8.35, 24.326], [10.038, 10.101, 23.91], [8.513, 6.845, 19.753], [8.565, 10.104, 22.524], [3.311, 6.6, 22.51], [6.497, 10.158, 20.021], [0.794, 3.101, 22.318], [8.624, 10.124, 19.405], [7.23, 1.404, 20.712], [0.785, 6.605, 22.321], [3.318, 3.099, 22.516], [6.08, 4.857, 24.274], [8.352, 2.928, 20.0], [3.64, 1.348, 24.33], [3.069, 10.081, 19.663], [4.705, 0.811, 19.472], [5.472, 3.544, 19.212], [5.63, 3.127, 14.539], [7.453, 1.353, 22.807], [2.097, 1.122, 20.722], [8.564, 6.603, 22.52], [6.079, 8.346, 24.269], [1.412, 6.73, 19.999], [7.45, 4.853, 22.801], [4.363, 2.303, 18.087], [4.786, 3.1, 23.906], [3.208, 4.281, 14.433], [6.04, 3.106, 22.323], [3.448, 6.341, 19.772], [0.829, 8.352, 24.283], [6.04, 10.096, 22.316], [2.201, 4.85, 22.801], [2.202, 1.349, 22.802], [5.984, 9.993, 16.251], [0.956, 10.36, 18.722], [10.078, 3.374, 18.872], [10.009, 8.058, 20.426], [1.946, 8.712, 16.708], [2.432, 4.116, 16.26], [9.169, 6.332, 15.116], [4.248, 1.59, 14.62], [7.641, 10.021, 15.639], [9.773, 6.479, 16.891], [2.841, 7.802, 15.51], [0.753, 3.035, 16.4], [9.928, 1.646, 20.62], [4.089, 6.352, 13.14], [1.406, 10.221, 15.748], [8.776, 9.752, 17.436], [7.381, 10.518, 12.007], [0.818, 5.622, 16.568], [4.932, 4.687, 14.019], [1.639, 4.763, 20.646], [6.362, 6.287, 18.98], [5.52, 8.256, 16.328], [4.754, 7.882, 14.465], [9.696, 1.089, 17.023], [8.929, 3.7, 15.052], [7.603, 2.947, 18.092]]}, "run_times": ["melt and quench of 2 cells with the learned potential PET-MAD, 64 runs (170 atoms): 4,254 to 5,451 s each on 4 vCPUs (AMD EPYC).", "r²SCAN relaxation, 128 runs (170 atoms): 150 to 1,060 s each on 16 vCPUs (AMD EPYC, Intel Xeon).", "HSE06 single point, 4 runs (170 atoms): 448 to 1,343 s each on 16 vCPUs (AMD EPYC, Intel Xeon)."]}